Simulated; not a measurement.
{"fragment": "NH2", "formula": "H2N", "face": "η₂-CuAl(001)", "about": "Part of a network of reactions for the thermal atomic layer deposition of CuAl on itself. The slab was cut from the crystal at rev-vdW-DF2's lattice (a = 12.064, b = 4.085, c = 6.914 Å), and is 11.3 Å thick, with its lowest 70% of atoms held and Al and Cu outermost. That cell is monoclinic, with β = 124.9°. In rev-vdW-DF2 it had the lowest surface energy of 43 endings of 6 low-index faces that aren't polar, each in its smallest cell, at chemical potentials midway between those of the film's equilibria with its two neighbouring solids. In rev-vdW-DF2's tests of this slab with Cl, CO and an adatom, a finer k-mesh than the energies' moved an energy of adsorption by up to 0.02 eV (1.6%), a wider cell (where the site was the same) by 0.01 eV (1.1%), and more held layers by 0.05 eV (3.6%), where the percentages are of those energies' mean size. The film is taken to be this form of the crystal, though it may grow in another, or be amorphous.", "method": "Plane-wave PAW DFT. rev-vdW-DF2 made the structures and vibrations, from starts that learned potentials proposed, and r²SCAN+rVV10, optB88-vdW and RPBE are single points on those structures. optB88-vdW is close kin to rev-vdW-DF2, so their agreement shows little, and RPBE has no dispersion, so it binds large fragments too weakly. A star marks what is adsorbed. Each fragment is alone in its cell on a clean face, where a film that grows is crowded and rough. Energies are electronic, with no zero-point energy unless they say so. The slab is Al60Cu55, with its lowest 80 atoms held, in a cell of 1.23 nm² by 27.5 Å, with a dipole correction. Its k-mesh is 2×2 shifted for structures and 3×3 shifted for energies, which are extrapolated from a Gaussian smearing of 0.2 eV. Each energy had a search for lower electronic states. rev-vdW-DF2's also tested for a magnet, and the other methods have spin only where it found one. Free molecules and solids were relaxed in rev-vdW-DF2 too, in cells and meshes of their own, and each method has one cutoff for them and the slab. Atoms count as bonded within 1.22 times the sum of their covalent radii plus 0.1 Å, and hollows of different stacking aren't told apart. Wavenumbers are with the slab held still, so by the reduced mass the stretch of a bond to one of its atoms is too low, by up to about half where that atom is much the lighter.", "search": "The learned potential PET-MAD relaxed 32 starts, which were made by docking it at random sites. It then tried 16 changes to the lowest. Another learned potential relaxed 96 more starts. DFT relaxed 2 of the proposed structures.", "known_errors": ["Against 9 binding energies of H, O and small molecules on Ru, Rh and Ir, derived from measurements, the mean absolute error was 0.33 eV (29% of the mean size) in rev-vdW-DF2, 0.49 (43%) in r²SCAN+rVV10, 0.33 (29%) in optB88-vdW and 0.29 (25%) in RPBE. In rev-vdW-DF2, all of them were too strong. RPBE's error is mostly that of NH₃ and two alkanes, which it binds too weakly or not at all. In rev-vdW-DF2, 7 differences between them of over 0.2 eV (0.61 on average) were 25% off, and 100% had the right sign. So rev-vdW-DF2 missed our pass mark (0.2 eV and 25%, with differences under 50% off and 85% right in sign). Trends between faces are barely tested. No measured case had a halogen, a precursor or a large ligand, or was on Mo or a compound.", "A random 75 early fragments were searched again, about three times as hard and from another seed. In rev-vdW-DF2 that found a state over 0.1 eV lower (3% of a mean formation energy) in 6 of them, by at most 0.8 eV. The larger ones among them had had about 50 to 65 starts on PET-MAD, where later ones have 112."], "formation_energy_eV": {"reaction": "NH3(g) → NH2* + 0.5 H2(g)", "rev-vdW-DF2": -1.26, "r²SCAN+rVV10": -1.25, "optB88-vdW": -1.37, "RPBE": -0.86, "range": "0.51 eV, 43% of their mean size (0.12 eV without RPBE)", "signs": "agree"}, "in_rev-vdW-DF2": {"bonded": "N to 2 Al", "bonds_to_the_slab_Å": {"N1–Al(s)": [2.04, 2.05]}, "own_bonds_Å": {"N1–H2": 1.03, "N1–H3": 1.03}, "bader_charge_e": -0.86, "bader_charges_e": {"N1": -1.55, "H2": 0.35, "H3": 0.34}, "work_function_eV": {"clean": 4.09, "with_it": 3.81}, "largest_move_of_a_slab_atom_Å": 0.53, "wavenumbers_cm-1": "171 300 391 536 830 846 1485 3291 3378", "poses_and_their_eV_above_it_on_the_structures_mesh": [["N to 2 Al", 0.0], ["N to 1 Al and 1 Cu", 0.5]], "structure_Å": "N1 0.00 0.00 1.50; H2 -0.30 0.79 2.09; H3 0.30 -0.75 2.14; Al(s) 1.40 0.65 0.16; Al(s) -1.43 -0.70 0.23"}, "run_times": ["a search for a fragment's poses with the learned potential PET-MAD (118 atoms): 292 s on 16 vCPUs (Intel Xeon).", "relaxations with a learned potential, and not DFT (118 atoms): 8 s on one shared H100.", "rev-vdW-DF2 relaxation of a slab, 3 runs (115 to 118 atoms): 93 to 109 s each on 16 vCPUs (AMD EPYC, Intel Xeon).", "rev-vdW-DF2 single point on a slab, with a search for lower electronic states, 3 runs (115 to 118 atoms): 61 to 696 s each on 16 vCPUs (Intel Xeon).", "r²SCAN+rVV10 single point on a slab, with a search for lower electronic states, 2 runs (115 to 118 atoms): 171 to 247 s each on 16 vCPUs (AMD EPYC).", "optB88-vdW single point on a slab, with a search for lower electronic states, 2 runs (115 to 118 atoms): 174 to 266 s each on 16 vCPUs (Intel Xeon).", "RPBE single point on a slab, with a search for lower electronic states, 2 runs (115 to 118 atoms): 43 to 197 s each on 16 vCPUs (AMD EPYC, Intel Xeon).", "rev-vdW-DF2 force constants of an adsorbate by finite differences in the DFT code (118 atoms): 731 s on 16 vCPUs (AMD EPYC)."]}